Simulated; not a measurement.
{"step": "CHC(C)C* → CCC* + CH*", "face": "Ni(111)", "about": "Part of a network of reactions for the thermal atomic layer deposition of Ni on itself. The slab was cut from the crystal at rev-vdW-DF2's lattice (a = 3.497 Å), and is 6.1 Å thick, with its lowest 50% of atoms held. It's a magnet in rev-vdW-DF2, with up to 0.7 μB on an atom, and the learned potentials that proposed its structures take no spin. In rev-vdW-DF2's tests of this slab with Cl, CO and an adatom, a finer k-mesh than the energies' moved an energy of adsorption by up to 0.01 eV (0.8%), a wider cell (where the site was the same) by 0.007 eV (0.4%), and more held layers by 0.01 eV (0.6%), where the percentages are of those energies' mean size. r²SCAN+rVV10 makes the clean slab a stronger magnet than rev-vdW-DF2 does (0.81 μB an atom against 0.65), and can stand apart on it: counted from CH₄ and H₂, it puts a C atom 0.48 eV higher, against at most 0.13 on the pure metals without spin.", "method": "Plane-wave PAW DFT in our DFT code. rev-vdW-DF2 made the structures and vibrations, from starts that learned potentials proposed, and r²SCAN+rVV10, optB88-vdW and RPBE are single points on those structures. optB88-vdW is close kin to rev-vdW-DF2, so their agreement shows little, and RPBE has no dispersion, so it binds large fragments too weakly. A star marks what is adsorbed. Each fragment is alone in its cell on a clean face, where a film that grows is crowded and rough. Energies are electronic, with no zero-point energy unless they say so. The slab is Ni64, with its lowest 32 atoms held, in a cell of 0.85 nm² by 22.5 Å, with a dipole correction. Its k-mesh is 2×2 shifted for structures and 3×3 shifted for energies, which are extrapolated from a Gaussian smearing of 0.2 eV. Each energy had a search for lower electronic states. rev-vdW-DF2's also tested for a magnet, and the other methods have spin only where it found one. Wavenumbers are with the slab held still, so by the reduced mass the stretch of a bond to one of its atoms is too low, by up to about half where that atom is much the lighter. Reactants and products are each at their lowest found, and apart, from runs that aren't among those timed here. Atoms count as bonded within 1.22 times the sum of their covalent radii plus 0.1 Å, and hollows of different stacking aren't told apart.", "search": "The learned potential PET-MAD began 18 scans and 40 guesses with the bonds half made, and refined the lowest, which it also tried at 24 other places. Another learned potential climbed from 32 copies of the lowest tops. DFT tried 3 of the lowest paths, and a lower one may exist. Moves between sites and conformers are taken to be faster than the step. One calculator jumped between all these structures, which is the likely cause of any warning on its trajectory's energy.", "known_errors": ["Against 15 barriers of small molecules on Ru, Rh, Ir and NiAl, derived from measurements (three are those of functionals that match molecular beams, one of them RPBE), the mean absolute error was 0.41 eV (46% of the mean size) in rev-vdW-DF2, 0.50 (55%) in r²SCAN+rVV10, 0.35 (39%) in optB88-vdW and 0.16 (18%) in RPBE. On average rev-vdW-DF2 put the 7 from the gas 0.56 eV (77%) too low, the 5 splittings on the surface 0.29 eV (31%) too low and the 3 recombinations 0.28 eV (22%) too high. In rev-vdW-DF2, 29 differences between them of over 0.2 eV (0.87 on average) were 58% off, and 86% had the right sign. So rev-vdW-DF2 missed our pass mark (0.2 eV and 25%, with differences under 50% off and 85% right in sign). RPBE met it. Trends between faces are barely tested. No measured case had a halogen, a precursor or a large ligand, or was on Mo or a silicide.", "A random 162 steps were searched again on PET-MAD alone, about three times as hard and from another seed. In rev-vdW-DF2 its top was over 0.1 eV lower (about 14% of a typical barrier) in 24, and that much higher in 11. Only 10 of the lower ones were converged saddles that lead to the products, and those were at most 0.5 eV lower.", "As a test of the program alone, VASP made r²SCAN+rVV10 single points on the same structures for 1099 steps of smaller fragments without spin. Its barriers differed from our DFT code's by a mean 0.004 eV (0.6% of their mean size), and by at most 0.03."], "outcome": "The top is a saddle that was converged on DFT's forces, with a negative curvature along its mode. DFT relaxations from its two sides gave the structures before and after it. Those could stop at 0.05 eV/Å, so either may be a shelf and no true minimum.", "top_above_the_reactants_eV": {"rev-vdW-DF2": 0.53, "r²SCAN+rVV10": 0.35, "optB88-vdW": 0.57, "RPBE": 0.59, "range": "0.24 eV, 47% of their mean size (0.22 eV without RPBE)"}, "reaction_energy_eV": {"rev-vdW-DF2": -0.46, "r²SCAN+rVV10": -0.54, "optB88-vdW": -0.49, "RPBE": -0.44, "range": "0.10 eV, 21% of their mean size (0.08 eV without RPBE)", "signs": "agree"}, "rates": {"about": "By transition-state theory, at kT/h over the highest in free energy of the top and the two sides, with no tunnelling, diffusion or count of equivalent paths. Where two fragments meet, a constant is per site, and is to be multiplied by both coverages. The adsorbate's atoms vibrate harmonically on a rigid slab, with imaginary modes and those under 50 cm⁻¹ raised to that, which understates the entropy of what is loosely bound.", "°C": [200, 300, 400], "forward": {"rev-vdW-DF2_zero_point_change_to_the_top_eV": -0.06, "rev-vdW-DF2_prefactor_over_the_top_at_300_°C_per_s": "1.5e+13", "log10_rate_constant_per_s": {"rev-vdW-DF2": [8.1, 9.0, 9.7], "r²SCAN+rVV10": [10.0, 10.6, 11.1], "optB88-vdW": [7.6, 8.7, 9.4], "RPBE": [7.4, 8.5, 9.3], "range": [2.6, 2.1, 1.8], "range_without_RPBE": [2.4, 1.9, 1.7]}}, "backward": {"rev-vdW-DF2_zero_point_change_to_the_top_eV": -0.02, "rev-vdW-DF2_prefactor_over_the_top_at_300_°C_per_s": "5.8e+12", "log10_rate_constant_per_s": {"rev-vdW-DF2": [2.4, 4.2, 5.5], "r²SCAN+rVV10": [3.5, 5.1, 6.3], "optB88-vdW": [1.7, 3.6, 5.0], "RPBE": [2.0, 3.9, 5.2], "range": [1.8, 1.5, 1.3], "range_without_RPBE": [1.8, 1.5, 1.3]}}}, "in_rev-vdW-DF2": {"apart": {"CHC(C)C*": "C to 3 Ni (×2); C to 1 Ni; C to 2 Ni", "CH*": "C to 3 Ni", "CCC*": "C to 3 Ni (×2); C to 1 Ni"}, "along_the_path": {"before": {"eV_against_the_top_on_the_structures_mesh": -0.33, "parting_C2–C4_Å": 1.51, "bonded": "C to 3 Ni (×4)"}, "top": {"eV_against_the_top_on_the_structures_mesh": 0.0, "parting_C2–C4_Å": 1.94, "bonded": "C to 3 Ni (×4)"}, "after": {"eV_against_the_top_on_the_structures_mesh": -0.37, "parting_C2–C4_Å": 2.69, "bonded": "C to 3 Ni (×3); C to 1 Ni"}}, "at_the_top": {"bonds_to_the_slab_Å": {"C1–Ni(s)": [1.82, 1.94, 1.98], "C2–Ni(s)": [2.05, 2.32, 2.33], "C3–Ni(s)": [1.81, 1.95, 1.98], "C4–Ni(s)": [1.87, 1.91, 1.91]}, "own_bonds_Å": {"C1–C2": 1.39, "C2–C3": 1.39, "C4–H5": 1.1}, "bader_charge_e": -1.28, "bader_charges_e": {"C1": -0.39, "C2": -0.15, "C3": -0.39, "C4": -0.46, "H5": 0.1}, "work_function_eV": {"clean": 5.33, "with_it": 5.2}, "d_band_centre_of_the_bonded_atoms_when_clean_eV": -1.46, "moment_of_the_cell_μB": {"clean": 41.45, "with_it": 38.65}, "largest_move_of_a_slab_atom_Å": 0.17, "wavenumbers_cm-1": "421i 284 319 328 361 414 447 481 487 572 715 839 1087 1316 3021", "structure_Å": "C1 0.00 0.00 1.28; C2 0.30 1.30 1.67; C3 1.28 2.20 1.28; C4 -1.36 2.25 1.33; H5 -1.60 2.38 2.40; Ni(s) -0.05 -1.42 0.14; Ni(s) -1.38 0.76 0.14; Ni(s) 1.26 0.74 -0.05; Ni(s) -0.07 3.01 0.14; Ni(s) 2.47 2.96 0.14; Ni(s) -2.54 2.94 0.05"}}, "run_times": ["a search for a fragment's poses with the learned potential PET-MAD (69 atoms): 420 s on 16 vCPUs (Intel Xeon).", "a search for a step's saddles with the learned potential PET-MAD (69 atoms): 451 s on 16 vCPUs (Intel Xeon).", "rev-vdW-DF2 search for a saddle and its ends in our DFT code, with the learned potential PET-MAD choosing the steps (69 atoms): 863 s on 16 vCPUs (AMD EPYC).", "rev-vdW-DF2 relaxation of a slab in our DFT code (64 atoms): 78 s on 16 vCPUs (AMD EPYC).", "rev-vdW-DF2 single point on a slab in our DFT code, with a search for lower electronic states, 3 runs (64 to 69 atoms): 145 to 443 s each on 16 vCPUs (AMD EPYC, Intel Xeon).", "r²SCAN+rVV10 single point on a slab in our DFT code, with a search for lower electronic states, 2 runs (64 to 69 atoms): 469 to 550 s each on 16 vCPUs (AMD EPYC, Intel Xeon).", "optB88-vdW single point on a slab in our DFT code, with a search for lower electronic states, 2 runs (64 to 69 atoms): 158 to 317 s each on 16 vCPUs (AMD EPYC, Intel Xeon).", "RPBE single point on a slab in our DFT code, with a search for lower electronic states, 2 runs (64 to 69 atoms): 148 to 316 s each on 16 vCPUs (AMD EPYC, Intel Xeon).", "searches for saddles and their ends with a learned potential, and not DFT (69 atoms): 13 s on one shared H100.", "rev-vdW-DF2 force constants of an adsorbate by finite differences in our DFT code (69 atoms): 780 s on 16 vCPUs (Intel Xeon)."]}